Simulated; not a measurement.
{"formula": "Sr2BiGaO5", "space_group": "Cmc2_1", "property": "elastic stiffness", "method": {"name": "r²SCAN, from the stresses under small strains with the atoms relaxed, at 0 K", "program": "dft", "known_error": "In our tests of r²SCAN on semiconductors and insulators without moments, the bulk modulus was typically 6% from the measured one (167 crystals), and the shear modulus 4%, mostly too high (57)."}, "notes": ["The values leave out spin–orbit coupling.", "The remaining notes are on the crystal's structure and ground state.", "With spin–orbit coupling a gap in r²SCAN is usually too narrow, so it needn't be nearer the real one than the gap without."], "caution": "Some of these results are doubtful; see the notes after them.", "values": {"bulk_modulus_GPa": null, "shear_modulus_GPa": null, "young_modulus_GPa": null, "poisson_ratio": null, "elastically_stable": null, "elastic_constants_GPa": null, "density_g_per_cm3": 6.46}, "structure": {"cell": {"a": 3.373, "b": 16.669, "c": 9.763}, "sites": [["Sr", "4a", 0, 0.0988, 0], ["Sr", "4a", 0, 0.1102, 0.3818], ["Bi", "4a", 0, 0.2252, 0.6716], ["Ga", "4a", 0, 0.4487, 0.2302], ["O", "4a", 0, 0.0391, 0.6419], ["O", "4a", 0, 0.293, 0.0156], ["O", "4a", 0, 0.3473, 0.3149], ["O", "4a", 0, 0.356, 0.6802], ["O", "4a", 0, 0.4957, 0.8923]], "relaxed_in": "r²SCAN", "starting_structure": "a calculated one from the Alexandria database"}, "ground_state": {"method": "r²SCAN", "program": "dft", "energy_above_hull_meV_per_atom": 105, "magnetic_order": "none"}, "notes_on_the_results": {"notes": ["Two cells with opposite strains lie on average 0.04 meV per atom lower than they would if their stress were linear in the strain, so the stresses give no reliable elastic constants. That happens where the structure is a shallow saddle at 0 K, so that a small strain of either sign tips its atoms off their places.", "A linear fit to the stresses all the same gives, in GPa, C₁₁ = 208, C₁₂ = 68.1, C₁₃ = 51.9, C₂₂ = 83.5, C₂₃ = 64.0, C₃₃ = 113, C₄₄ = 40.0, C₅₅ = 50.9, C₆₆ = −35.3 (atoms relaxed under strains of about 1%, x along a and y in the plane of a and b). By those the crystal would be mechanically unstable, but such a fit can't show that it is. These numbers may be far off, and don't count as results.", "The remaining notes are on the crystal's structure and ground state.", "Without spin–orbit coupling, a wide gap in r²SCAN of an oxide of Bi is typically within about 10% of the measured edge of absorption."]}, "run_times": {"this_property": ["r²SCAN relaxation in a fixed cell for the elastic constants, 7 runs (18 atoms, 81 k-points): from 12 s (3 steps) to 46 s (7 steps) on 16 vCPUs, summing to 3.6 min."]}}